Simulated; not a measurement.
{"material": "amorphous W₅₈Ir₃₇Fe₅", "nominal_atomic_percent": {"Fe": 5.0, "Ir": 37.0, "W": 58.0}, "how_its_cells_were_made": "The learned potential PET-OMat-S 1.0 cooled 6 melts of about 100 atoms (starting temperature 2700 to 3100 K) at 22 to 73 K/ps, with its pressure corrected to DFT's, to 45% of their starting temperature, and then to 300 K in a few ps. VASP, in r²SCAN at one k-point, with collinear spin from a ferromagnetic start, then relaxed each glass's atoms and volume at 0 K. So fast a quench leaves more disorder than a real glass has, and the composition may really crystallise or unmix.", "cell": "Number 3 of 6. One cell's values scatter about the glass's.", "atoms_in_the_cell": {"Fe": 5, "Ir": 36, "W": 57}, "structure": {"method": "A learned potential's quench, relaxed in r²SCAN by VASP.", "cubic_cell_side_angstrom": 11.504, "positions_angstrom": {"Fe": [[0.25, 2.68, 4.72], [1.37, 10.73, 7.97], [7.79, 0.61, 8.48], [5.82, 7.65, 4.34], [5.94, 9.31, 2.42]], "Ir": [[8.13, 9.46, 8.74], [7.12, 2.24, 2.47], [5.62, 8.23, 9.07], [11.11, 7.22, 4.2], [6.92, 1.11, 6.11], [0.46, 1.5, 8.53], [2.29, 2.48, 0.19], [1.92, 9.01, 1.19], [3.76, 8.14, 3.04], [0.31, 6.48, 6.74], [0.09, 2.68, 1.63], [9.24, 0.91, 1.4], [7.93, 4.81, 2.95], [3.61, 7.0, 0.6], [11.12, 0.48, 3.2], [10.67, 8.05, 8.66], [5.33, 3.49, 6.18], [9.75, 2.14, 6.66], [6.15, 0.05, 3.71], [10.04, 9.69, 4.12], [0.76, 9.93, 10.26], [1.86, 8.14, 8.19], [3.61, 10.74, 3.27], [2.27, 10.69, 5.63], [3.0, 4.96, 7.02], [7.28, 3.06, 7.96], [4.93, 1.43, 8.33], [2.35, 3.76, 2.68], [4.19, 7.3, 6.91], [8.08, 5.61, 7.08], [5.35, 3.74, 9.91], [1.82, 0.19, 1.37], [0.09, 9.24, 6.43], [4.64, 9.53, 5.35], [3.4, 9.07, 10.31], [9.5, 2.16, 9.48]], "W": [[3.54, 6.23, 9.45], [5.2, 3.84, 3.37], [6.82, 8.75, 11.47], [7.32, 1.96, 10.93], [10.35, 5.95, 10.76], [6.58, 5.6, 4.99], [8.04, 4.52, 9.98], [3.95, 4.48, 0.73], [4.42, 0.8, 5.46], [10.64, 5.18, 2.43], [1.16, 7.47, 10.77], [4.21, 10.51, 0.73], [7.84, 3.31, 5.27], [10.04, 4.42, 8.15], [1.07, 9.54, 3.57], [1.18, 5.1, 4.77], [6.72, 7.9, 6.72], [3.03, 3.1, 5.1], [6.52, 4.14, 0.83], [5.78, 6.57, 2.12], [8.61, 11.08, 10.8], [8.98, 10.59, 6.52], [2.86, 3.29, 9.34], [9.21, 3.56, 0.67], [8.51, 9.53, 1.91], [11.34, 0.32, 5.77], [2.16, 7.9, 5.4], [1.95, 1.13, 3.83], [0.72, 3.55, 6.95], [3.75, 10.05, 7.85], [1.26, 5.08, 0.53], [2.62, 1.37, 7.26], [1.8, 6.58, 2.61], [11.37, 0.9, 11.14], [5.92, 6.25, 10.84], [8.67, 0.6, 4.21], [8.33, 6.54, 0.84], [4.68, 1.53, 11.17], [10.92, 7.63, 1.64], [5.75, 10.81, 9.9], [10.02, 4.87, 5.25], [3.81, 5.84, 4.48], [0.15, 3.4, 10.33], [6.68, 11.5, 1.17], [9.71, 8.69, 10.92], [9.71, 2.86, 3.39], [9.44, 7.7, 6.25], [4.2, 1.64, 2.27], [0.98, 5.52, 8.99], [2.7, 0.26, 9.99], [8.17, 7.02, 9.3], [7.39, 9.54, 4.71], [5.67, 5.41, 8.01], [6.25, 10.47, 7.24], [10.97, 10.25, 1.18], [10.38, 10.98, 8.82], [8.45, 7.41, 3.55]]}}, "density": {"method": "The volume that VASP's r²SCAN gave after the learned potential's quench.", "known_error": "Against 31 measured amorphous metals it was 3% high on average, and its root-mean-square error in a change was 9%.", "g_per_cm3": 19.3}}